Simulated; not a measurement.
{"formula": "C8H16CuIN2", "space_group": "C222_1", "property": "effective masses", "method": {"name": "r²SCAN+rVV10 without spin–orbit coupling or phonons, as the bare bands' conductivity masses, averaged over each edge's carriers at 300 K", "program": "The DFT code and BoltzTraP2 26.3.1"}, "notes": ["A carrier's mass is the harmonic mean over directions.", "The distance to the next band is the least at one k-point, among the states within 0.1 eV of the edge.", "Spin–orbit coupling on its heavy atoms can change the masses markedly.", "Values are capped at 50 mₑ. A heavier mass is only rough, and the interpolation's noise can make it far too light.", "Coordinates of k are in the reciprocal axes of the conventional cell.", "The remaining notes are on the crystal's structure and ground state.", "r²SCAN binds monovalent Cu in halides too weakly against divalent Cu and the metal, by 0.3 to 0.5 eV for each Cu atom in our tests against measurement. So it makes the real CuCl, CuBr and CuI unstable, and halides with less Cu too stable.", "r²SCAN+rVV10 puts Cu's and Ag's filled d levels too high, so such a compound's gap is typically 0.6 to 1.1 eV too narrow, and can close."], "caution": "Some of these results are doubtful; see the notes after them.", "values": {"electron_mass_mₑ": 1.4, "electron_masses_by_direction_mₑ": {"along c": 0.84, "along b": 1.4, "along a": 3.9}, "electron_density_of_states_mass_mₑ": 1.7, "effective_density_of_conduction_states_at_300_K_per_cm3": 5.8e+19, "conduction_bottom_at": "Γ", "distance_to_the_next_conduction_band_eV": 0.38, "hole_mass_mₑ": 3.3, "hole_masses_by_direction_mₑ": {"along a": 1.7, "along c": 3.1, "along b": "over 50"}, "hole_density_of_states_mass_mₑ": 4.7, "effective_density_of_valence_states_at_300_K_per_cm3": 2.6e+20, "valence_top_at": "zone-boundary point k = (0, 1, 0)", "distance_to_the_next_valence_band_eV": 0.05}, "structure": {"cell": {"a": 8.867, "b": 12.865, "c": 9.562}, "sites": [["N", "8c", 0.165, 0.0451, 0.1334], ["H", "8c", 0.0854, 0.347, 0.414], ["H", "8c", 0.0976, 0.4714, 0.6239], ["H", "8c", 0.0696, 0.1684, 0.9197], ["H", "8c", 0.0886, 0.1968, 0.1714], ["H", "8c", 0.1544, 0.0278, 0.2372], ["H", "8c", 0.2082, 0.3665, 0.2717], ["H", "8c", 0.2122, 0.3152, 0.6668], ["H", "8c", 0.2008, 0.269, 0.9491], ["Cu", "4a", -0.0069, 0, 0], ["C", "8c", 0.1973, 0.3763, 0.3849], ["C", "8c", 0.1985, 0.4919, 0.4208], ["C", "8c", 0.1821, 0.1856, 0.9626], ["C", "8c", 0.1821, 0.1588, 0.1175], ["I", "4a", 0.7213, 0, 0]], "relaxed_in": "r²SCAN+rVV10", "starting_structure": "a measured one from the Crystallography Open Database"}, "ground_state": {"method": "r²SCAN+rVV10", "program": "dft", "energy_above_hull_meV_per_atom": 111, "magnetic_order": "none"}, "notes_on_the_results": {"notes": ["Holes, whose edge lies at the zone-boundary point k = (0, 1, 0): 1.71 mₑ along a, 3.09 along c and 170 along b, with a harmonic mean of 3.29. Their density-of-states mass, with all bands and valleys, is 4.72 mₑ. At the edge's own wavevector, the next band lies 0.23 eV lower. Among the states within 0.1 eV of the edge, that vertical distance falls to about 0.05 eV."], "on_the_method": {"known_error": "We have no test on crystals of molecules or on bands as narrow as its holes', whose masses depend strongly on the functional, and whose real carriers often hop as small polarons."}}, "run_times": {"this_property": ["r²SCAN+rVV10 single point with band energies, 5 runs (56 atoms, 3×3×3 k-mesh): from 25 s (bands at 32 k-points) to 1.8 min (bands at 320 k-points) on 16 vCPUs (Intel Xeon), summing to 6.3 min.", "BoltzTraP2, band interpolation and Boltzmann transport (56 atoms, 4 bands, 421 irreducible k-points): 6 s on 4 vCPUs (Intel Xeon).", "Together these used 1.7 vCPU-hours."]}}